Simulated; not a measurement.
{"material": "amorphous SiO₂/largely crystalline HfO₂ with an oxide layer of 50% Ge and 50% Li, at 3.6×10¹⁴ cations/cm²", "family": "thinner and thicker dipole layers between amorphous silica and largely crystalline hafnia", "design": {"dopant": "Li", "codopant": "Ge", "share": 50, "cations": 4}, "added_cations_1e14_per_cm2": {"Ge": 1.81, "Li": 1.81}, "method": "Learned potentials made this structure. NEP89 quenched the two films, and PET-MAD relaxed them, and then, with every mass set to 25 u, melted the middle of the stack at 5000 K, held it at 3200 K for 4.5 ps, cooled it to 1400 K in 9 ps and then to 100 K, and relaxed it. r²SCAN at 500 eV (PAW, Γ point, dipole correction) then relaxed it for up to 12 steps, towards 0.12 eV/Å. Atoms tagged 0 stayed where the potentials put them, and those tagged 2 moved as one body. The undoped stacks' and crystalline oxides' values were calculated beforehand in the DFT code, with the same PAW files. A threshold shift is the vacuum step of a blank, which is the same stack with a layer of HfO₂, less this stack's. The blank's layer has as many cations as this one. What HSE06 adds to the blank is taken from a blank with eight. No cell was tested for whether bonds still join the silica to the hafnia.", "check_against_measurements": "At this dose the method failed its check. With La, Al and Y, mean shifts from the blank were 0.165 V off, where predicting no shift gives 0.166, though the three came out in the measured order. From the stack with no layer, which wasn't the check's zero, they were 0.05 V off. The measured values were interpolated or scaled from other doses, and the other elements and quantities are unchecked at this one. No measured shift was compared for Ge. No measured shift was compared for Li.", "limits": "There is no silicon channel, gate metal or fixed charge, and the layer was put at the interface by hand. The potentials have no explicit long-range electrostatics. PET-MAD's energies favour large dipoles more than r²SCAN's do, so it probably exaggerates differences between layers. The slab's free faces can set its gap. The melt's height is fixed by an assumed volume for each oxide, which the added thickness mostly repeats.", "note": "This is one small glass. Its step scatters from glass to glass by 0.6 to 1.2 V, depending on the layer, so only the mean of many is a prediction. A state's shares are as the DFT code divides it among the atoms, and another division would give other shares.", "zero_of_the_shifts": "The blank only adds HfO₂ to HfO₂, which should shift nothing, yet its vacuum step lies 0.21 ± 0.05 V from that of the stack with no layer, for an unknown cause. So the zero of these shifts is unsure by about that much, and those from the blank were mostly more negative than the measured ones.", "threshold_shift_of_all_cells_V": {"mean": -0.476, "standard_error": 0.076, "cells": 126, "mean_from_the_stack_with_no_layer": -0.257}, "r2SCAN": {"vacuum_step_hafnia_less_silica_eV": -0.701, "slab_gap_eV": 4.301, "highest_filled_state_shares": {"Si": 0.01, "O": 0.95, "Hf": 0.04, "Ge": 0.0, "Li": 0.0}, "lowest_empty_state_shares": {"Si": 0.0, "O": 0.39, "Hf": 0.61, "Ge": 0.0, "Li": 0.0}, "threshold_shift_V": -0.743, "largest_force_left_eV_per_angstrom": 0.106, "dopants": {"Ge": {"effective_coordination_number": 4.4, "oxygen_bond_angstrom": 1.8, "share_of_its_oxygens_on_Si": 0.11, "share_of_its_oxygens_on_Hf": 0.89}, "Li": {"effective_coordination_number": 3.03, "oxygen_bond_angstrom": 2.065, "share_of_its_oxygens_on_Si": 0.67, "share_of_its_oxygens_on_Hf": 0.5}}, "Si_O_Si_bridges": 44, "oxygens_on_one_Si": 8, "O_O_bonds": 0}, "structure_from_the_learned_potentials": {"cell_angstrom": [10.5, 10.5, 27.0], "elements": "Si O O O O O O Si O Si O O Si O Si Si O O O O O O O Si O Si Si Si O Si O O Si O Si O O O Si Si O O O O O O Si Si O O O O O O Si Si O O O O O Si Si O O O O Si O Si O Si Hf O O Hf O O Hf Hf Hf O O Hf O O Hf O O O O O O Hf Hf O O Hf O O O O O O O O Hf O O Hf O O Hf Hf O O Hf O O O O O O Hf O Hf O O O Hf O O O Hf Hf Hf Hf O O O O O Hf Hf O O Ge O O O Li Li Ge", "tags": "111010101010111010011001010101100011111010010110000111001101001101000001211112221112221121212212111211121112221221221211222121111212212121212222111111111", "positions_angstrom": [[6.52, 2.709, 10.798], [2.816, 8.495, 11.896], [2.283, 5.816, 16.264], [4.388, 4.452, 5.95], [0.28, 8.725, 12.031], [7.135, 4.186, 5.883], [2.788, 2.078, 12.192], [8.097, 5.47, 6.259], [9.087, 2.166, 9.861], [2.338, 1.19, 5.694], [6.338, 1.575, 9.648], [5.652, 2.505, 7.328], [5.967, 7.758, 9.45], [6.909, 6.463, 9.823], [0.692, 4.806, 12.567], [0.326, 8.301, 8.32], [8.502, 7.695, 11.544], [5.387, 7.601, 7.928], [7.51, 8.94, 6.861], [8.763, 10.216, 10.979], [5.174, 3.24, 11.436], [2.685, 3.723, 7.662], [7.8, 0.941, 7.452], [10.456, 2.779, 10.504], [9.202, 10.196, 5.306], [8.803, 1.274, 11.22], [0.176, 9.542, 5.637], [9.621, 3.909, 15.037], [9.549, 5.746, 5.558], [3.081, 1.063, 10.96], [0.019, 6.237, 12.705], [5.148, 8.707, 5.666], [6.307, 1.23, 8.099], [0.181, 9.492, 7.251], [1.536, 9.027, 11.056], [7.49, 1.945, 11.889], [9.432, 8.301, 9.152], [4.886, 7.926, 10.621], [7.308, 5.119, 8.998], [5.132, 10.328, 5.922], [8.236, 4.192, 14.246], [1.743, 5.409, 5.722], [5.978, 4.854, 8.164], [0.059, 4.229, 11.169], [0.517, 6.892, 7.529], [3.336, 1.787, 9.509], [4.355, 8.995, 11.745], [0.481, 6.482, 5.955], [0.49, 7.967, 5.17], [2.345, 2.781, 5.237], [3.814, 0.568, 5.377], [6.99, 8.991, 9.651], [1.425, 8.426, 9.528], [1.743, 0.122, 10.836], [2.765, 4.144, 6.092], [6.256, 7.944, 6.597], [7.352, 4.055, 10.235], [5.228, 8.937, 13.099], [8.501, 5.274, 7.834], [4.327, 0.039, 11.217], [6.557, 0.323, 5.259], [7.849, 10.387, 6.19], [8.447, 8.779, 10.325], [10.271, 1.749, 11.855], [1.267, 0.123, 5.065], [0.995, 2.668, 9.317], [5.297, 0.058, 7.548], [2.272, 2.344, 8.408], [1.971, 1.234, 7.278], [5.749, 4.013, 6.774], [7.004, 6.656, 5.979], [9.724, 7.628, 12.636], [10.011, 2.243, 21.5], [7.529, 9.006, 16.49], [6.814, 3.99, 18.297], [0.576, 5.588, 17.689], [2.206, 9.276, 16.362], [3.613, 3.991, 21.926], [2.17, 7.49, 20.405], [4.761, 5.74, 21.493], [3.794, 3.745, 12.936], [6.932, 0.2, 14.782], [2.293, 4.896, 12.421], [10.009, 5.742, 21.508], [6.011, 5.741, 19.908], [6.053, 0.49, 21.874], [0.407, 2.256, 17.745], [10.044, 3.996, 18.163], [8.861, 7.493, 21.935], [4.946, 8.703, 15.875], [8.864, 0.499, 21.935], [2.099, 4.072, 18.028], [8.862, 3.99, 21.93], [4.76, 9.237, 21.498], [0.594, 9.345, 17.694], [0.76, 9.235, 19.923], [5.465, 4.858, 13.447], [6.472, 4.433, 15.076], [9.974, 5.291, 15.885], [0.804, 3.993, 21.873], [7.27, 7.469, 18.357], [4.791, 5.112, 16.532], [6.485, 2.672, 15.966], [3.288, 9.239, 20.111], [9.832, 0.565, 17.869], [4.72, 7.45, 18.032], [3.239, 7.563, 16.713], [8.54, 2.243, 20.111], [0.804, 0.492, 21.873], [7.426, 7.492, 20.401], [9.077, 7.798, 14.082], [3.612, 7.49, 21.925], [10.012, 9.241, 21.51], [6.142, 5.868, 17.876], [8.539, 9.244, 20.124], [3.285, 5.74, 20.11], [8.436, 0.382, 16.24], [0.767, 2.241, 19.917], [7.218, 6.068, 16.093], [7.224, 0.567, 18.018], [0.759, 5.745, 19.921], [3.291, 2.239, 20.116], [6.054, 3.997, 21.873], [5.871, 2.171, 17.764], [3.613, 0.488, 21.929], [5.975, 9.141, 17.758], [3.338, 3.626, 14.83], [4.746, 0.284, 17.702], [9.499, 2.468, 15.87], [7.427, 0.493, 20.407], [1.969, 7.542, 18.27], [8.538, 5.743, 20.12], [6.052, 7.487, 21.869], [8.767, 7.505, 16.003], [7.424, 3.993, 20.401], [3.095, 0.771, 16.523], [4.76, 2.24, 21.506], [9.885, 9.495, 15.982], [6.014, 2.247, 19.923], [1.583, 1.988, 16.148], [0.803, 7.492, 21.883], [6.014, 9.236, 19.916], [2.175, 3.99, 20.4], [2.176, 0.489, 20.402], [4.043, 0.527, 14.756], [1.884, 0.493, 18.285], [5.381, 9.919, 14.585], [3.984, 2.611, 17.193], [0.298, 3.8, 13.826], [10.077, 7.427, 17.526], [1.072, 1.956, 13.386], [6.468, 5.355, 11.862], [3.229, 4.152, 16.526]]}, "structure_after_r2SCAN": {"cell_angstrom": [10.5, 10.5, 27.0], "elements": "Si O O O O O O Si O Si O O Si O Si Si O O O O O O O Si O Si Si Si O Si O O Si O Si O O O Si Si O O O O O O Si Si O O O O O O Si Si O O O O O Si Si O O O O Si O Si O Si Hf O O Hf O O Hf Hf Hf O O Hf O O Hf O O O O O O Hf Hf O O Hf O O O O O O O O Hf O O Hf O O Hf Hf O O Hf O O O O O O Hf O Hf O O O Hf O O O Hf Hf Hf Hf O O O O O Hf Hf O O Ge O O O Li Li Ge", "tags": "111010101010111010011001010101100011111010010110000111001101001101000001211112221112221121212212111211121112221221221211222121111212212121212222111111111", "positions_angstrom": [[6.595, 2.731, 10.741], [2.852, 8.639, 11.884], [2.536, 6.063, 15.896], [4.388, 4.452, 5.95], [0.294, 8.908, 11.916], [7.135, 4.186, 5.883], [2.846, 2.221, 12.104], [8.097, 5.47, 6.259], [9.107, 2.163, 9.845], [2.338, 1.19, 5.694], [6.441, 1.552, 9.635], [5.652, 2.505, 7.328], [5.961, 7.772, 9.434], [6.908, 6.48, 9.81], [0.853, 4.97, 12.271], [0.326, 8.301, 8.32], [8.532, 7.714, 11.484], [5.387, 7.601, 7.928], [7.51, 8.94, 6.861], [8.726, 10.259, 10.979], [5.168, 3.178, 11.213], [2.685, 3.723, 7.662], [7.8, 0.941, 7.452], [10.466, 2.793, 10.49], [9.202, 10.196, 5.306], [8.83, 1.314, 11.238], [0.176, 9.542, 5.637], [9.829, 4.184, 14.731], [9.549, 5.746, 5.558], [3.146, 1.173, 10.907], [0.2, 6.408, 12.423], [5.148, 8.707, 5.666], [6.307, 1.23, 8.099], [0.181, 9.492, 7.251], [1.59, 9.153, 10.99], [7.52, 2.017, 11.886], [9.424, 8.335, 9.127], [4.812, 7.959, 10.518], [7.312, 5.133, 8.984], [5.132, 10.328, 5.922], [8.484, 4.474, 13.87], [1.743, 5.409, 5.722], [5.978, 4.854, 8.164], [0.054, 4.305, 11.01], [0.517, 6.892, 7.529], [3.411, 1.853, 9.442], [4.399, 9.085, 11.629], [0.481, 6.482, 5.955], [0.49, 7.967, 5.17], [2.345, 2.781, 5.237], [3.814, 0.568, 5.377], [6.975, 9.008, 9.644], [1.45, 8.473, 9.494], [1.81, 0.232, 10.736], [2.765, 4.144, 6.092], [6.256, 7.944, 6.597], [7.424, 4.083, 10.209], [5.444, 9.02, 12.854], [8.501, 5.274, 7.834], [4.379, 0.128, 11.126], [6.557, 0.323, 5.259], [7.849, 10.387, 6.19], [8.445, 8.834, 10.296], [10.282, 1.819, 11.863], [1.267, 0.123, 5.065], [1.008, 2.633, 9.318], [5.297, 0.058, 7.548], [2.272, 2.344, 8.408], [1.971, 1.234, 7.278], [5.749, 4.013, 6.774], [7.004, 6.656, 5.979], [9.828, 7.74, 12.502], [10.354, 2.499, 21.087], [7.792, 9.326, 16.169], [7.098, 4.247, 17.874], [0.863, 5.834, 17.326], [2.523, 9.514, 15.958], [3.956, 4.247, 21.513], [2.514, 7.746, 19.992], [5.105, 5.996, 21.08], [3.927, 3.958, 12.59], [7.269, 0.397, 14.357], [2.43, 5.072, 11.978], [10.353, 5.998, 21.095], [6.354, 5.997, 19.495], [6.396, 0.746, 21.461], [0.716, 2.489, 17.358], [10.363, 4.223, 17.816], [9.205, 7.749, 21.522], [5.247, 8.964, 15.533], [9.208, 0.755, 21.521], [2.381, 4.286, 17.633], [9.206, 4.246, 21.517], [5.103, 9.493, 21.085], [0.915, 9.593, 17.295], [1.104, 9.491, 19.51], [5.681, 5.032, 13.036], [6.691, 4.654, 14.673], [10.176, 5.544, 15.602], [1.148, 4.249, 21.46], [7.629, 7.662, 17.901], [5.034, 5.375, 16.12], [6.744, 2.894, 15.542], [3.632, 9.495, 19.698], [10.138, 0.812, 17.509], [5.016, 7.704, 17.664], [3.542, 7.796, 16.315], [8.884, 2.499, 19.698], [1.148, 0.748, 21.46], [7.77, 7.748, 19.988], [9.227, 7.892, 13.948], [3.956, 7.746, 21.512], [10.355, 9.497, 21.097], [6.396, 6.113, 17.47], [8.883, 9.5, 19.711], [3.628, 5.996, 19.696], [8.743, 0.637, 15.882], [1.111, 2.497, 19.504], [7.43, 6.282, 15.696], [7.522, 0.866, 17.634], [1.102, 6.001, 19.508], [3.635, 2.495, 19.703], [6.397, 4.253, 21.46], [6.161, 2.438, 17.361], [3.957, 0.744, 21.516], [6.23, 9.42, 17.388], [3.495, 3.866, 14.477], [5.041, 0.553, 17.31], [9.735, 2.731, 15.538], [7.771, 0.749, 19.993], [2.305, 7.81, 17.869], [8.882, 5.999, 19.707], [6.396, 7.743, 21.456], [8.946, 7.723, 15.874], [7.768, 4.249, 19.988], [3.407, 0.997, 16.102], [5.103, 2.496, 21.092], [10.166, 9.718, 15.647], [6.357, 2.503, 19.51], [1.821, 2.118, 15.679], [1.147, 7.748, 21.47], [6.357, 9.492, 19.503], [2.518, 4.246, 19.987], [2.52, 0.745, 19.989], [4.384, 0.768, 14.357], [2.206, 0.761, 17.872], [5.709, 10.14, 14.22], [4.263, 2.858, 16.783], [0.564, 4.051, 13.608], [10.386, 7.681, 17.265], [1.439, 2.264, 13.701], [6.985, 5.738, 11.735], [3.492, 4.405, 16.152]]}, "run_times": ["melt and quench of 2 cells with the learned potential PET-MAD, 64 runs (153 atoms): 1,897 to 5,195 s each on 4 vCPUs (AMD EPYC, Intel Xeon).", "r²SCAN relaxation, 127 runs (153 atoms): 91 to 842 s each on 16 vCPUs (AMD EPYC, Intel Xeon).", "HSE06 single point, 4 runs (153 atoms): 380 to 517 s each on 16 vCPUs (AMD EPYC)."]}